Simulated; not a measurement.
{"formula": "Ti4PdBi", "space_group": "C2/m", "property": "magnetic ordering temperature, exchange couplings and magnons", "method": {"name": "r²SCAN linear response, with a classical Monte Carlo", "program": "The DFT code and UppASD 6.0.2"}, "notes": ["The spins are turned slightly, with all the electrons free to relax, and the energy is mapped on E = −Σ J e·e over pairs of unit vectors, so a positive J favours parallel spins.", "The model leaves out anisotropy, which can hold a collinear order against a small gain.", "The Curie–Weiss temperature is much rougher than an ordering temperature, and can have the wrong sign where couplings compete.", "A coupling's neighbours are the number of such pairs that an atom of its first site has, on average.", "An element's sites are numbered as they come in the structure.", "The values leave out spin–orbit coupling."], "caution": "Some of these results are doubtful; see the notes after them.", "values": {"curie_temperature_K": null, "mean_field_temperature_K": null, "curie_weiss_temperature_K": 9.0, "model_keeps_the_order": false, "magnon_bandwidth_meV": null, "mean_spins_with_what_they_induce_μB": {"Ti1": 0.21, "Ti2": 0.12}, "chief_couplings": [{"pair": "Ti2–Ti2", "distance_Å": 2.74, "neighbours": 2, "J_meV": -0.07}, {"pair": "Ti2–Ti2", "distance_Å": 3.39, "neighbours": 2, "J_meV": -0.25}, {"pair": "Ti1–Ti2", "distance_Å": 2.84, "neighbours": 2, "J_meV": 0.07}, {"pair": "Ti1–Ti2", "distance_Å": 3.04, "neighbours": 1, "J_meV": -0.56}, {"pair": "Ti1–Ti2", "distance_Å": 3.17, "neighbours": 1, "J_meV": 0.57}, {"pair": "Ti1–Ti2", "distance_Å": 4.95, "neighbours": 2, "J_meV": 0.2}, {"pair": "Ti1–Ti1", "distance_Å": 2.96, "neighbours": 2, "J_meV": 0.04}, {"pair": "Ti1–Ti1", "distance_Å": 3.39, "neighbours": 2, "J_meV": -0.75}, {"pair": "Ti1–Ti1", "distance_Å": 4.82, "neighbours": 1, "J_meV": 0.66}, {"pair": "Ti1–Ti1", "distance_Å": 5.27, "neighbours": 4, "J_meV": 0.21}]}, "structure": {"cell": {"a": 9.989, "b": 3.39, "c": 6.635, "beta": 108.78}, "sites": [["Ti", "4i", 0.3271, 0, 0.6832], ["Ti", "4i", 0.338, 0, 0.1458], ["Pd", "2a", 0, 0, 0], ["Bi", "2c", 0, 0, 0.5]], "relaxed_in": "r²SCAN", "starting_structure": "a calculated one from the Alexandria database"}, "ground_state": {"method": "r²SCAN", "program": "dft", "energy_above_hull_meV_per_atom": 98, "magnetic_order": "ferromagnetic", "kind_of_order_is_decided_in_this_method": false}, "notes_on_the_results": {"notes": ["No d or f shell in it has a moment of over 0.25 μB, so the model takes the atoms with the largest moments for its spins. Such moments needn't act as rigid spins, so its temperatures may be far off.", "In this calculation it is a metal.", "All of one atom's couplings add up to: Ti1 +2.90, Ti2 +1.26 meV. The model fades them out between 12 and 24 Å, and each sum is of the faded ones, though the chief couplings are given whole. Couplings that aren't listed change these sums markedly.", "Cooled in UppASD, the model ends in a spiral or canted state, under 0.01 meV per spin below this order. That gain is 0.1% of the cooled state's energy. In that state the Ti1–Ti2 pairs at 3.04 Å that are parallel in this order have a mean cosine of +0.60, and the Ti1–Ti1 pairs at 3.39 Å that are parallel in this order have a mean cosine of +0.72.", "In a classical Monte Carlo (UppASD) the cooled state orders at 4.6 K, against 9.1 K in mean field. Since that state isn't the collinear order that was calculated, neither of its temperatures is given as a value. Couplings from small turns may not hold so far from the calculated order, so they suggest only that turning some spins would lower it. Moments this small change their size as they turn, which the model leaves out, so the temperatures may be wrong by a factor of two or more.", "The response is on a k-mesh of 972 points, with a smearing of 0.1 eV.", "A metal's distant couplings converge slowly. In our test on 142 metals of up to 16 atoms, by the force theorem, a k-mesh 1.5 times as fine, with the couplings faded out by 36 Å, changed the mean-field temperature by a median 1%. It changed those stiffnesses and magnon speeds that we would give as values by a median 3%, and one in ten by over 14%, and it reversed the order's stability against small turns in 9 of the metals.", "The remaining notes are on the crystal's structure and ground state.", "The magnetic order is undecided, since the lowest states are too close to rank with confidence. DFT often gives a metal weak moments that the real one lacks, so this one's may not be real."]}, "run_times": {"this_property": ["r²SCAN single point (6 atoms, 144 k-points, spin-polarised, light settings): 17 s on 4 vCPUs (Intel Xeon).", "r²SCAN single point with exchange couplings (6 atoms, 972 k-points, spin-polarised): 61 min on 8 vCPUs (Intel Xeon).", "UppASD, classical Heisenberg Monte Carlo temperature scan with the model's ground state (4 spins and 4,377 couplings per cell, supercells of some thousands of spins): 7.9 min on 4 vCPUs (AMD EPYC).", "Together these used 8.7 vCPU-hours."]}}